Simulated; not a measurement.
{"formula": "Ca5Si2Bi2", "space_group": "Cmce", "property": "relaxed structure and formation energy", "method": {"name": "r²SCAN+rVV10", "program": "dft", "known_error": "On compounds with a large volume per atom in our tests, it missed measured formation enthalpies by 0.06 eV per atom and volumes by 1.7% on average. Its competing phases and elements may have used any of our builds. Put on one zero, their energies agreed within 0.13 meV per atom in nine of ten, but about one magnetic run in fifty ended in another state."}, "notes": ["A learned potential took the relaxation's first steps, and DFT finished it. No distortion of lower symmetry was looked for, except any that an order of spins or orbitals brings, so the crystal may be unstable against one.", "Without spin–orbit coupling, which lowers free atoms of Tl, Pb, Bi and Po, the cohesive energy is too high.", "The states at the Fermi level are averaged over about 0.1 eV.", "A label such as Ca1 counts that element's sites, in the structure's order.", "The formation energy is relative to fcc Ca, diamond Si and rhombohedral Bi.", "Our list of phases has no other structure of this formula, so none was compared."], "caution": "Some of these results are doubtful; see the notes after them.", "values": {"formation_energy_eV_per_atom": -0.759, "energy_above_hull_meV_per_atom": 104, "cohesive_energy_eV_per_atom": 3.63, "band_gap_eV": 0.0, "states_at_fermi_level_per_eV_per_atom": 0.48, "unenhanced_sommerfeld_coefficient_mJ_per_K2_per_mol_of_atoms": 1.12, "density_g_per_cm3": 4.32, "volume_Å3_per_atom": 28.81, "magnetic_order": "antiferromagnetic", "kind_of_order_is_decided_in_this_method": true, "net_moment_μB_per_formula_unit": 0.0, "formation_energy_with_spin_orbit_eV_per_atom": -0.762, "band_gap_with_spin_orbit_eV": 0.0, "states_at_fermi_level_with_spin_orbit_per_eV_per_atom": 0.63, "dimensions_of_bonding": 3, "is_polar": false, "nearest_neighbours_Å": {"Si–Si": 2.37, "Ca–Si": 3.14, "Ca–Bi": 3.19}, "neighbours": {"Ca1": "2 Bi at 3.26 Å, 4 Si (2 at 3.27 and 2 at 3.35 Å) and 8 Ca at 3.66 Å", "Ca2": "3 Si (1 at 3.14, 1 at 3.16 and 1 at 3.30 Å), 3 Bi (2 at 3.19 and 1 at 3.26 Å) and 4 Ca (2 at 3.66, 1 at 3.90 and 1 at 3.99 Å)", "Si": "1 Si at 2.37 Å and 8 Ca at 3.14 to 3.35 Å", "Bi": "7 Ca (4 at 3.19 and 3 at 3.26 Å)"}, "lowest_mixture_of_other_formulas": [{"formula": "Ca3Bi2", "space_group": "Pnma", "share_of_atoms": 0.556, "formation_energy_eV_per_atom": -1.056, "structure_is_from": "our own calculations"}, {"formula": "CaSi", "space_group": "Cmcm", "share_of_atoms": 0.444, "formation_energy_eV_per_atom": -0.623, "structure_is_from": "the Materials Project"}], "energy_above_that_mixture_meV_per_atom": 104}, "structure": {"cell": {"a": 15.919, "b": 8.143, "c": 8}, "sites": [["Ca", "4a", 0, 0, 0], ["Ca", "16g", 0.1337, 0.1761, 0.3267], ["Si", "8f", 0, 0.1024, 0.6051], ["Bi", "8d", 0.2046, 0, 0]], "relaxed_in": "r²SCAN+rVV10", "before_relaxation": {"source": "a calculated one from the Alexandria database", "space_group": "Cmce", "cell": {"a": 16.056, "b": 8.281, "c": 7.857}, "sites": [["Ca", "4a", 0, 0, 0], ["Ca", "16g", 0.129, 0.1815, 0.3259], ["Si", "8f", 0, 0.1021, 0.6105], ["Bi", "8d", 0.2111, 0, 0]]}}, "notes_on_the_results": {"notes": ["The values with spin–orbit coupling rest on a further run, with no atom moved and the spins started along c. All the others leave it out. The coupling's change in the states at the Fermi level is only rough, above all near a band's edge, since its tetrahedra aren't corrected for the bands' curvature. The states vary steeply with energy near the Fermi level, so their average can be far from the density at that level itself.", "The hull is built from a list of measured and predicted phases of these elements, in the same method. Most of those were relaxed by a learned potential and then loosely by DFT, which in a few left the potential's cell as it was. Unlike the crystal, the competing phases and elements weren't searched for opposed orders of spins that no one atom holds, which could lower some of them.", "Each spin is spread over several atoms or lies between them. The spin density's absolute value adds up to 1.31 μB per formula unit, and the moments within atomic spheres, without their signs, to 0.44. The state that counts as parallel spins has a net moment of 1.17 μB per formula unit. DFT often gives a metal weak moments that the real one lacks, so this one's may not be real.", "Spin–orbit coupling's change in the states at the Fermi level is so large that it may come from a sharp peak in the density of states, and is then unreliable."]}, "run_times": {"relaxation_and_ground_state": ["The learned potential PET-MAD, first guess at the structure, which DFT may not use (18 atoms): 13 s on 4 vCPUs (AMD EPYC).", "r²SCAN+rVV10 single point (18 atoms, 16 k-points, spin-polarised): 31 s on 4 vCPUs (Intel Xeon).", "r²SCAN+rVV10 single point, 10 runs: from 6 s (18 atoms, 72 k-points, spin-polarised, light settings) to 48 s (18 atoms, 200 k-points, spin-polarised) on 16 vCPUs, summing to 4.2 min.", "r²SCAN+rVV10 relaxation, 2 runs (18 atoms, 90 k-points): 13 s (8 steps) and 76 s (spin-polarised, 5 steps) on 16 vCPUs.", "r²SCAN+rVV10 single point, 20 runs (spin-polarised, light settings): from 18 s (18 atoms, 48 k-points) to 5.4 min (36 atoms, 24 k-points) on 4 vCPUs (Intel Xeon), summing to 48 min.", "r²SCAN+rVV10 single point, 5 runs (36 atoms, spin-polarised): from 96 s (100 k-points) to 5.6 min (216 k-points) on 16 vCPUs (Intel Xeon), summing to 19 min.", "r²SCAN+rVV10 single point with band energies (36 atoms, 100 k-points, bands at 70 k-points, spin-polarised): 2.8 min on 16 vCPUs (Intel Xeon).", "r²SCAN+rVV10 single point with density of states (36 atoms, 18 k-points, 144-point k-mesh for the density of states, spin-polarised): 2.7 min on 16 vCPUs (Intel Xeon).", "r²SCAN+rVV10+SOC single point with density of states, 2 runs (36 atoms, 18 k-points, 144-point k-mesh for the density of states): 45 to 74 min each on 16 vCPUs (Intel Xeon).", "Together these used 43 vCPU-hours."]}}